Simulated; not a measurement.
{"formula": "VFe6Si", "space_group": "P4/mmm", "property": "Bader charges", "method": {"name": "r²SCAN, with Bader's analysis of the density", "program": "our DFT code", "known_error": "In our tests on over 100 crystals, our DFT code's and VASP's mean charges of an element differed by 0.01 e in the median, and by about 0.3 e at most, in perchlorates, where our DFT code's match a calculation with all the electrons."}, "notes": ["Sites are numbered by element in the order of the structure's list, and are given only where an element's atoms differ by 0.05 e or more.", "A Bader charge is not an oxidation state: in a salt it's usually smaller, and in an alloy it also counts how the atoms share the space.", "Our own script averages the atoms' charges, and gives any maximum of the density on a bond between two like atoms of a non-metal or metalloid to those atoms.", "Electrons between the atoms, as in an electride, count as an atom's unless the density has a maximum there.", "The remaining notes are on the crystal's structure and ground state.", "r²SCAN puts the magnetic metals Cr, Fe and Co too low in energy beside many of their compounds, so one that has been made can seem unstable, most of all where that element is among its competing phases.", "r²SCAN can give a metal moments that are too large, or that the real one lacks, and can choose the wrong order."], "values": {"mean_charges_e": {"V": 0.92, "Fe": -0.11, "Si": -0.26}, "charges_of_unlike_sites_e": {"Fe1": 0.09, "Fe2": -0.06, "Fe3": -0.17}, "mean_basin_volumes_Å3": {"V": 9.8, "Fe": 11.6, "Si": 13.3}}, "structure": {"cell": {"a": 4.012, "c": 5.752}, "sites": [["V", "1a", 0, 0, 0], ["Fe", "1b", 0, 0, 0.5], ["Fe", "1c", 0.5, 0.5, 0], ["Fe", "4i", 0, 0.5, 0.2508], ["Si", "1d", 0.5, 0.5, 0.5]], "relaxed_in": "r²SCAN", "starting_structure": "a calculated one from the Open Quantum Materials Database"}, "ground_state": {"method": "r²SCAN", "program": "our DFT code", "energy_above_hull_meV_per_atom": 39, "magnetic_order": "ferrimagnetic"}, "run_times": {"this_property": ["Our DFT code, r²SCAN single point with Bader charges (8 atoms, 864 k-points, spin-polarised): 73 s on 4 vCPUs (AMD EPYC)."]}}